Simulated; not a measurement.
{"material": "amorphous SiO₂/largely crystalline HfO₂ with an oxide layer of 50% B and 50% Ba, at 10.9×10¹⁴ cations/cm²", "family": "thinner and thicker dipole layers between amorphous silica and largely crystalline hafnia", "design": {"dopant": "B", "codopant": "Ba", "share": 50, "cations": 12}, "added_cations_1e14_per_cm2": {"B": 5.44, "Ba": 5.44}, "method": "Learned potentials made this structure. NEP89 quenched the two films, and PET-MAD relaxed them, and then, with every mass set to 25 u, melted the middle of the stack at 5000 K, held it at 3200 K for 4.5 ps, cooled it to 1400 K in 9 ps and then to 100 K, and relaxed it. r²SCAN at 500 eV (PAW, Γ point, dipole correction) then relaxed it for up to 12 steps, towards 0.12 eV/Å. Atoms tagged 0 stayed where the potentials put them, and those tagged 2 moved as one body. The undoped stacks' and crystalline oxides' values were calculated beforehand in the DFT code, with the same PAW files. A threshold shift is the vacuum step of a blank, which is the same stack with a layer of HfO₂, less this stack's. The blank's layer has as many cations as this one. What HSE06 adds to the blank is taken from a blank with eight. No cell was tested for whether bonds still join the silica to the hafnia.", "check_against_measurements": "At this dose the method failed its check. With La, Al and Y, mean shifts from the blank were 0.37 V off, where predicting no shift gives 0.29, though the three came out in the measured order. From the stack with no layer, which wasn't the check's zero, they were 0.20 V off. The measured values were interpolated or scaled from other doses, and the other elements and quantities are unchecked at this one. No measured shift was compared for B. No measured shift was compared for Ba.", "limits": "There is no silicon channel, gate metal or fixed charge, and the layer was put at the interface by hand. The potentials have no explicit long-range electrostatics. PET-MAD's energies favour large dipoles more than r²SCAN's do, so it probably exaggerates differences between layers. The slab's free faces can set its gap. The melt's height is fixed by an assumed volume for each oxide, which the added thickness mostly repeats.", "note": "This is one small glass. Its step scatters from glass to glass by 0.6 to 1.2 V, depending on the layer, so only the mean of many is a prediction. A state's shares are as the DFT code divides it among the atoms, and another division would give other shares.", "zero_of_the_shifts": "The blank only adds HfO₂ to HfO₂, which should shift nothing, yet its vacuum step lies 0.41 ± 0.05 V from that of the stack with no layer, for an unknown cause. So the zero of these shifts is unsure by about that much, and those from the blank were mostly more negative than the measured ones.", "threshold_shift_of_all_cells_V": {"mean": -1.171, "standard_error": 0.091, "cells": 126, "mean_from_the_stack_with_no_layer": -0.758}, "r2SCAN": {"vacuum_step_hafnia_less_silica_eV": -0.786, "slab_gap_eV": 3.966, "highest_filled_state_shares": {"O": 0.94, "Si": 0.0, "Hf": 0.06, "Ba": 0.0, "B": 0.0}, "lowest_empty_state_shares": {"O": 0.4, "Si": 0.0, "Hf": 0.59, "Ba": 0.0, "B": 0.0}, "threshold_shift_V": -0.672, "largest_force_left_eV_per_angstrom": 0.116, "dopants": {"B": {"effective_coordination_number": 2.75, "oxygen_bond_angstrom": 1.347, "share_of_its_oxygens_on_Si": 0.0, "share_of_its_oxygens_on_Hf": 0.73}, "Ba": {"effective_coordination_number": 5.68, "oxygen_bond_angstrom": 2.71, "share_of_its_oxygens_on_Si": 0.33, "share_of_its_oxygens_on_Hf": 0.52}}, "Si_O_Si_bridges": 45, "oxygens_on_one_Si": 5, "O_O_bonds": 0}, "structure_from_the_learned_potentials": {"cell_angstrom": [10.5, 10.5, 30.0], "elements": "O O O O O O O O O Si O O Si Si O Si Si Si O O O O O O O Si O O O O O Si O O O O O O O O O O Si Si Si O Si O O O Si O O O Si Si O O Si Si Si O Si O Si Si O O Si O Si Si O Hf O O O O O O O Hf Hf O O O Hf Hf O Hf O O O Hf Hf O Hf O O O Hf O O O O O O Hf O O O O Hf O O Hf O Hf Hf O O O O Hf O Hf O O O O O Hf O Hf Hf O Hf Hf O Hf O Hf O O Ba O Ba O Ba O O O O O O B Ba Ba O B O O B O B O Ba O B O B", "tags": "100100010010101110101101110110001101111000110010000000101110111110110000222121121221112121122211111112121211212221111122122112111222221221222122111111111111111111111111111", "positions_angstrom": [[0.875, 2.444, 9.72], [7.977, 2.748, 6.672], [0.426, 9.484, 7.254], [1.689, 8.195, 10.82], [2.584, 2.646, 5.544], [4.185, 0.449, 6.006], [9.515, 9.741, 5.068], [1.821, 5.756, 9.837], [2.039, 4.202, 7.571], [7.746, 1.691, 7.868], [0.317, 10.053, 11.931], [6.371, 1.012, 7.411], [2.231, 1.566, 9.26], [0.568, 9.525, 5.628], [6.48, 3.659, 12.851], [5.464, 5.571, 9.34], [1.629, 6.635, 11.198], [9.56, 9.828, 8.042], [6.921, 9.549, 9.77], [1.297, 8.131, 5.13], [8.7, 6.185, 9.866], [3.558, 2.18, 9.83], [8.597, 4.931, 5.431], [8.927, 8.162, 11.732], [7.334, 1.709, 9.543], [0.488, 2.991, 11.19], [0.085, 3.268, 6.043], [7.838, 5.87, 12.269], [6.001, 7.108, 9.277], [8.351, 9.051, 7.287], [9.152, 0.88, 7.872], [5.559, 10.349, 6.664], [3.045, 10.235, 12.082], [0.118, 6.251, 11.795], [2.138, 6.81, 7.306], [1.845, 0.076, 9.825], [9.695, 9.444, 9.6], [5.658, 0.367, 11.578], [1.65, 3.126, 12.219], [9.245, 4.48, 8.014], [2.243, 1.184, 7.697], [7.773, 6.522, 7.382], [9.016, 6.57, 11.396], [4.067, 7.063, 13.355], [9.147, 3.828, 6.506], [1.614, 5.299, 5.248], [4.531, 9.635, 11.733], [8.038, 7.598, 5.045], [1.598, 0.23, 5.295], [6.657, 4.666, 8.641], [1.607, 3.85, 6.052], [4.051, 5.562, 8.564], [10.165, 6.702, 6.411], [6.602, 9.758, 5.524], [7.025, 0.467, 10.564], [1.216, 6.734, 5.971], [4.758, 8.484, 12.847], [5.273, 5.973, 13.288], [5.659, 8.672, 9.258], [2.69, 1.112, 6.128], [6.349, 5.148, 12.352], [2.774, 6.503, 12.386], [9.424, 9.606, 11.188], [4.446, 8.895, 10.309], [1.741, 9.772, 11.171], [8.066, 5.465, 8.562], [5.472, 5.142, 10.909], [8.324, 0.254, 11.531], [8.619, 6.443, 6.009], [5.19, 9.317, 7.896], [2.451, 5.576, 8.319], [8.099, 9.102, 5.675], [5.56, 3.978, 23.138], [4.091, 7.478, 24.525], [2.795, 2.231, 24.9], [4.438, 1.51, 17.295], [5.237, 9.228, 24.951], [6.692, 5.776, 21.259], [2.889, 4.024, 16.386], [8.09, 3.979, 22.948], [4.391, 4.041, 18.848], [6.677, 5.728, 23.429], [1.426, 2.231, 23.425], [1.19, 2.018, 21.364], [5.719, 0.534, 19.748], [9.024, 6.657, 16.556], [1.428, 9.23, 23.423], [0.196, 3.558, 20.482], [10.488, 2.228, 24.952], [3.164, 2.764, 18.066], [9.07, 2.439, 20.819], [2.796, 9.233, 24.898], [2.794, 5.734, 24.899], [4.09, 0.478, 24.528], [7.609, 3.972, 20.834], [9.526, 9.917, 20.784], [3.464, 4.294, 20.776], [1.629, 9.351, 21.297], [0.2, 7.301, 20.127], [4.234, 8.848, 20.819], [9.666, 6.193, 18.593], [2.84, 7.48, 22.941], [10.296, 4.162, 18.286], [5.235, 5.727, 24.95], [0.555, 7.351, 17.581], [8.045, 5.731, 24.904], [6.706, 2.239, 21.424], [6.384, 1.273, 17.856], [0.31, 3.98, 23.139], [7.052, 9.079, 21.238], [0.311, 7.48, 23.138], [10.489, 9.23, 24.951], [9.341, 7.479, 24.531], [2.467, 7.996, 18.792], [7.074, 3.321, 18.986], [4.041, 0.52, 20.878], [4.116, 6.246, 20.63], [5.709, 7.526, 20.278], [4.089, 3.977, 24.529], [8.091, 0.48, 22.946], [8.118, 0.63, 18.77], [8.047, 2.232, 24.905], [8.092, 7.478, 22.946], [0.808, 0.331, 20.098], [1.712, 5.554, 21.327], [6.678, 2.23, 23.43], [6.436, 10.234, 16.733], [7.833, 5.048, 17.617], [7.431, 5.339, 15.261], [2.84, 0.48, 22.942], [5.562, 0.48, 23.138], [9.343, 0.478, 24.529], [0.312, 0.48, 23.134], [1.426, 5.731, 23.425], [2.458, 7.502, 20.758], [5.237, 2.229, 24.955], [6.678, 9.229, 23.428], [7.724, 0.614, 20.683], [5.564, 7.479, 23.137], [9.34, 3.979, 24.532], [8.046, 9.232, 24.903], [9.047, 8.015, 21.041], [2.838, 3.98, 22.944], [10.488, 5.73, 24.953], [8.743, 3.18, 14.08], [1.12, 2.676, 16.891], [5.028, 5.621, 16.635], [2.749, 0.779, 19.386], [4.099, 2.746, 12.101], [0.185, 1.95, 18.897], [9.943, 0.574, 15.155], [8.228, 7.454, 19.343], [9.287, 5.092, 20.446], [3.548, 7.183, 14.86], [2.016, 3.719, 19.53], [7.447, 3.709, 17.741], [8.72, 9.328, 17.095], [0.881, 6.886, 14.93], [5.478, 7.532, 18.391], [0.524, 10.432, 15.215], [4.083, 2.452, 21.166], [7.297, 2.831, 16.731], [8.094, 5.689, 16.326], [1.505, 9.646, 15.341], [1.196, 8.302, 18.352], [0.675, 9.569, 18.471], [3.993, 9.387, 17.03], [9.517, 3.276, 11.58], [0.279, 2.919, 17.961], [0.728, 4.417, 15.262], [1.566, 3.804, 16.061]]}, "structure_after_r2SCAN": {"cell_angstrom": [10.5, 10.5, 30.0], "elements": "O O O O O O O O O Si O O Si Si O Si Si Si O O O O O O O Si O O O O O Si O O O O O O O O O O Si Si Si O Si O O O Si O O O Si Si O O Si Si Si O Si O Si Si O O Si O Si Si O Hf O O O O O O O Hf Hf O O O Hf Hf O Hf O O O Hf Hf O Hf O O O Hf O O O O O O Hf O O O O Hf O O Hf O Hf Hf O O O O Hf O Hf O O O O O Hf O Hf Hf O Hf Hf O Hf O Hf O O Ba O Ba O Ba O O O O O O B Ba Ba O B O O B O B O Ba O B O B", "tags": "100100010010101110101101110110001101111000110010000000101110111110110000222121121221112121122211111112121211212221111122122112111222221221222122111111111111111111111111111", "positions_angstrom": [[0.841, 2.541, 9.551], [7.977, 2.748, 6.672], [0.426, 9.484, 7.254], [1.657, 8.23, 10.754], [2.584, 2.646, 5.544], [4.185, 0.449, 6.006], [9.515, 9.741, 5.068], [1.773, 5.762, 9.801], [2.039, 4.202, 7.571], [7.746, 1.691, 7.868], [0.266, 10.029, 11.935], [6.371, 1.012, 7.411], [2.198, 1.616, 9.246], [0.568, 9.525, 5.628], [6.398, 3.592, 12.724], [5.46, 5.573, 9.337], [1.585, 6.672, 11.134], [9.56, 9.828, 8.042], [6.902, 9.556, 9.779], [1.297, 8.131, 5.13], [8.709, 6.243, 9.816], [3.516, 2.2, 9.861], [8.597, 4.931, 5.431], [8.848, 8.171, 11.721], [7.318, 1.713, 9.531], [0.4, 3.11, 10.989], [0.085, 3.268, 6.043], [7.772, 5.869, 12.183], [5.997, 7.112, 9.267], [8.351, 9.051, 7.287], [9.152, 0.88, 7.872], [5.559, 10.349, 6.664], [3.004, 10.233, 12.049], [0.082, 6.302, 11.75], [2.138, 6.81, 7.306], [1.733, 0.165, 9.846], [9.667, 9.443, 9.6], [5.616, 0.374, 11.558], [1.508, 3.149, 12.082], [9.245, 4.48, 8.014], [2.243, 1.184, 7.697], [7.773, 6.522, 7.382], [8.966, 6.581, 11.362], [4.026, 7.053, 13.271], [9.147, 3.828, 6.506], [1.614, 5.299, 5.248], [4.492, 9.641, 11.699], [8.038, 7.598, 5.045], [1.598, 0.23, 5.295], [6.657, 4.666, 8.641], [1.607, 3.85, 6.052], [4.051, 5.562, 8.564], [10.165, 6.702, 6.411], [6.602, 9.758, 5.524], [6.986, 0.484, 10.557], [1.216, 6.734, 5.971], [4.73, 8.478, 12.801], [5.213, 5.946, 13.246], [5.652, 8.67, 9.258], [2.69, 1.112, 6.128], [6.308, 5.112, 12.323], [2.745, 6.521, 12.294], [9.372, 9.607, 11.185], [4.414, 8.899, 10.278], [1.684, 9.799, 11.152], [8.066, 5.465, 8.562], [5.422, 5.161, 10.892], [8.29, 0.279, 11.525], [8.619, 6.443, 6.009], [5.19, 9.317, 7.896], [2.451, 5.576, 8.319], [8.099, 9.102, 5.675], [5.441, 3.886, 22.669], [3.971, 7.386, 24.056], [2.675, 2.14, 24.431], [4.341, 1.426, 16.785], [5.118, 9.136, 24.482], [6.573, 5.675, 20.794], [2.772, 3.856, 15.903], [7.97, 3.888, 22.479], [4.26, 3.888, 18.397], [6.557, 5.636, 22.96], [1.306, 2.139, 22.956], [1.077, 1.924, 20.899], [5.589, 0.444, 19.278], [8.893, 6.544, 16.112], [1.308, 9.138, 22.954], [0.081, 3.472, 20.04], [10.369, 2.136, 24.483], [3.034, 2.593, 17.627], [8.953, 2.352, 20.371], [2.676, 9.141, 24.429], [2.674, 5.642, 24.43], [3.971, 0.386, 24.059], [7.488, 3.866, 20.374], [9.403, 9.826, 20.323], [3.338, 4.189, 20.305], [1.531, 9.274, 20.822], [0.065, 7.218, 19.682], [4.122, 8.743, 20.338], [9.533, 6.101, 18.16], [2.721, 7.388, 22.472], [10.179, 4.072, 17.806], [5.116, 5.636, 24.481], [0.394, 7.294, 17.152], [7.925, 5.639, 24.435], [6.581, 2.148, 20.957], [6.276, 1.154, 17.378], [0.191, 3.889, 22.67], [6.932, 8.985, 20.774], [0.192, 7.388, 22.668], [10.369, 9.138, 24.482], [9.222, 7.388, 24.062], [2.327, 7.906, 18.331], [6.953, 3.193, 18.528], [3.91, 0.426, 20.419], [3.999, 6.145, 20.132], [5.605, 7.422, 19.816], [3.97, 3.885, 24.06], [7.971, 0.388, 22.477], [8.0, 0.515, 18.307], [7.927, 2.14, 24.436], [7.972, 7.387, 22.477], [0.672, 0.243, 19.649], [1.589, 5.451, 20.853], [6.558, 2.138, 22.961], [6.342, 10.132, 16.248], [7.714, 4.933, 17.187], [7.335, 5.172, 14.84], [2.72, 0.388, 22.473], [5.443, 0.388, 22.669], [9.223, 0.386, 24.06], [0.192, 0.388, 22.665], [1.306, 5.639, 22.956], [2.352, 7.411, 20.289], [5.117, 2.137, 24.486], [6.559, 9.137, 22.959], [7.595, 0.52, 20.214], [5.445, 7.387, 22.668], [9.221, 3.887, 24.063], [7.926, 9.14, 24.434], [8.922, 7.926, 20.589], [2.718, 3.888, 22.475], [10.368, 5.638, 24.484], [8.714, 2.982, 13.821], [0.996, 2.54, 16.459], [4.93, 5.456, 16.302], [2.635, 0.704, 18.908], [3.976, 2.715, 12.191], [0.037, 1.858, 18.459], [9.832, 0.484, 14.751], [8.086, 7.349, 18.901], [9.164, 4.994, 19.978], [3.465, 7.169, 14.756], [1.89, 3.605, 19.069], [7.363, 3.584, 17.3], [8.614, 9.216, 16.618], [0.804, 6.766, 14.642], [5.371, 7.428, 17.934], [0.418, 10.345, 14.781], [3.963, 2.35, 20.718], [7.268, 2.7, 16.284], [7.979, 5.565, 15.895], [1.405, 9.566, 14.89], [1.062, 8.238, 17.9], [0.56, 9.508, 18.005], [3.881, 9.273, 16.601], [9.426, 3.492, 11.275], [0.151, 2.819, 17.517], [0.583, 4.277, 14.846], [1.439, 3.655, 15.62]]}, "run_times": ["melt and quench of 2 cells with the learned potential PET-MAD, 64 runs (171 atoms): 2,115 to 7,243 s each on 4 vCPUs (AMD EPYC, Intel Xeon).", "r²SCAN relaxation, 126 runs (171 atoms): 145 to 894 s each on 16 vCPUs (AMD EPYC, Intel Xeon).", "HSE06 single point, 4 runs (171 atoms): 556 to 896 s each on 16 vCPUs (AMD EPYC, Intel Xeon)."]}